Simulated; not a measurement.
{"material": "amorphous Sm₀.₉Al₀.₁O₁.₀₉N₀.₂₇ on GaAs", "family": "amorphous insulators on silicon, germanium and other cubic channels", "design": {"channel": "GaAs", "host": "Sm", "guest": "Al", "share": 0.1, "nitrogen": 0.2}, "what": "one periodic stack of amorphous Sm₀.₉Al₀.₁O₁.₀₉N₀.₂₇ and GaAs(001), with two interfaces", "formula": "Al5Ga48Sm48As40N17O66", "method": "A stack is periodic, with two abrupt interfaces on GaAs(001), and has no native oxide, interlayer, hydrogen or fixed charge. Both of the channel's faces end in Ga. The insulator has just enough extra anions to take the electrons of the faces' cut bonds. The insulator was melted and quenched between the faces by the learned potential PET-MAD, with every mass set to 25 u, under restraints that keep the channel whole, its back bonds free of anions, the anions apart and the film unpolarised. Then r²SCAN relaxed it for up to about eight steps at one k-point, with the channel's inner planes held, and lined up the two sides by the potentials at their atoms. The insulator's edges are medians over 6 cells of the glass alone, which PET-MAD quenched and r²SCAN relaxed. They are from PBE0 with 1/ε∞ of exact exchange, in one snapshot of PET-MAD's zero-point and 300 K vibrations. The channel's edges are HSE06's at r²SCAN's lattice, with the valence edge raised as spin–orbit coupling raises r²SCAN's. The code is our DFT code, but for the channel's lattice and spin–orbit shift and the glass's ε∞, which are VASP's.", "check_against_measurements": {"summary": "This method failed its check, against internal photoemission from one group on 12 channels and photoemission from seven groups on silicon. Between channels, a change in the insulator's conduction edge over the channel's valence edge was 0.68 eV off (root mean square), where 0.5 was allowed and predicting no change gives 0.70. A change of insulator was 0.69 eV off for electrons, against 0.64, and 0.87 for holes, against 0.92. Without silica, both were about twice as far off as predicting no change. Against internal photoemission, the conduction edges of insulators other than silica lay 0.5 eV too low on silicon, on average, and 0.5 eV too high on germanium. Barriers for holes were 0.7 eV too high on average, and Al₂O₃'s and HfO₂'s on silicon 0.9 to 2.3 eV too high. Nine of the alloy channels weren't compared, SiGe among them. The channel's gap, which the barrier for electrons subtracts, is unchecked, as are the density, the permittivity and the bonds.", "properties": {}}, "known_limit": "Where our DFT code holds a lanthanide's 4f shell in the core, it uses pslibrary's PAW files with an added f projector. That projector was set by agreement with VASP, so a repeat in VASP isn't wholly independent.", "caveats": ["The potential feels no long-range field, and it sets where the ions near the interface end up, and so the interface's dipole. Melting eight pairs again in r²SCAN moved their mean barriers by up to 0.7 eV, and the standard errors leave that out.", "A stack has a gap if r²SCAN gives it over 0.3 eV at its one k-point. The others are averaged in, and the mean is unsound if they are the majority.", "The learned potential treated Sm as Y. DFT has Sm with its 4f shell in the core, so the edges leave out any 4f levels.", "By our own rule, a cell is partly crystallised if its cations' strongest Bragg peak is over half a perfect crystal's. Glassy ones have 0.15 to 0.4 of it, and some lie between.", "The hybrid's gaps of these glasses can miss those of real films by about 2 eV either way. Silica's is 9.9 eV against a measured 8.9 (Afanas'ev and Stesmans, 2000)."], "this_stack": {"electron_barrier_ev": 1.324, "hole_barrier_ev": 1.189, "r2scan_gap_at_one_k_point_ev": 1.347}, "mean_of_all_stacks": {"electron_barrier_ev": 1.511, "hole_barrier_ev": 1.001, "percent_with_a_gap": 90.0}, "partly_crystallised": false, "strongest_bragg_peak_of_the_cations": 0.281, "mean_atom_of_the_channel_faces": {"bonds_to_insulator_anions": 1.875, "bonds_to_insulator_cations": 0.0, "bonds_along_the_face": 0.0, "share_with_under_four_bonds": 0.188}, "largest_force_left_ev_angstrom": 0.257, "quench_ps": 14.1, "structure_from_learned_potential": {"lattice_angstrom": [[11.336, 0.0, 0.0], [0.0, 11.336, 0.0], [0.0, 0.0, 32.277]], "sites_fractional": [["Ga", 0.0424, 0.0192, 0.4428], ["Ga", 0.2416, 0.2314, 0.4288], ["Ga", 0.0801, 0.5156, 0.4501], ["Ga", 0.251, 0.7545, 0.4269], ["Ga", 0.4475, 0.9652, 0.4463], ["Ga", 0.7347, 0.2673, 0.4501], ["Ga", 0.4539, 0.4623, 0.4391], ["Ga", 0.7208, 0.7299, 0.442], ["As", 0.1242, 0.3793, 0.392], ["As", 0.3779, 0.1086, 0.3922], ["As", 0.1171, 0.8804, 0.3909], ["As", 0.3782, 0.6177, 0.392], ["As", 0.6177, 0.3749, 0.3984], ["As", 0.8738, 0.1333, 0.4052], ["As", 0.611, 0.8746, 0.4021], ["As", 0.8816, 0.6189, 0.4052], ["Ga", 0.9907, 0.2503, 0.3532], ["Ga", 0.2478, 0.9975, 0.3484], ["Ga", 0.99, 0.7439, 0.3528], ["Ga", 0.2494, 0.4992, 0.3487], ["Ga", 0.5004, 0.2455, 0.3515], ["Ga", 0.7494, 0.0039, 0.3562], ["Ga", 0.5022, 0.7499, 0.351], ["Ga", 0.7532, 0.5024, 0.3546], ["As", 0.125, 0.125, 0.3073], ["As", 0.375, 0.375, 0.3073], ["As", 0.125, 0.625, 0.3073], ["As", 0.375, 0.875, 0.3073], ["As", 0.625, 0.125, 0.3073], ["As", 0.875, 0.375, 0.3073], ["As", 0.625, 0.625, 0.3073], ["As", 0.875, 0.875, 0.3073], ["Ga", 0.0, 0.0, 0.2634], ["Ga", 0.25, 0.25, 0.2634], ["Ga", 0.0, 0.5, 0.2634], ["Ga", 0.25, 0.75, 0.2634], ["Ga", 0.5, 0.0, 0.2634], ["Ga", 0.75, 0.25, 0.2634], ["Ga", 0.5, 0.5, 0.2634], ["Ga", 0.75, 0.75, 0.2634], ["As", 0.125, 0.375, 0.2195], ["As", 0.375, 0.125, 0.2195], ["As", 0.125, 0.875, 0.2195], ["As", 0.375, 0.625, 0.2195], ["As", 0.625, 0.375, 0.2195], ["As", 0.875, 0.125, 0.2195], ["As", 0.625, 0.875, 0.2195], ["As", 0.875, 0.625, 0.2195], ["Ga", 0.0, 0.25, 0.1756], ["Ga", 0.25, 0.0, 0.1756], ["Ga", 0.0, 0.75, 0.1756], ["Ga", 0.25, 0.5, 0.1756], ["Ga", 0.5, 0.25, 0.1756], ["Ga", 0.75, 0.0, 0.1756], ["Ga", 0.5, 0.75, 0.1756], ["Ga", 0.75, 0.5, 0.1756], ["As", 0.125, 0.125, 0.1317], ["As", 0.375, 0.375, 0.1317], ["As", 0.125, 0.625, 0.1317], ["As", 0.375, 0.875, 0.1317], ["As", 0.625, 0.125, 0.1317], ["As", 0.875, 0.375, 0.1317], ["As", 0.625, 0.625, 0.1317], ["As", 0.875, 0.875, 0.1317], ["Ga", 0.9988, 0.0022, 0.0879], ["Ga", 0.252, 0.253, 0.0864], ["Ga", 0.0012, 0.503, 0.0865], ["Ga", 0.2452, 0.7558, 0.0883], ["Ga", 0.495, 0.004, 0.0871], ["Ga", 0.7503, 0.2531, 0.0864], ["Ga", 0.5029, 0.4954, 0.0866], ["Ga", 0.7478, 0.7558, 0.0868], ["As", 0.1274, 0.3805, 0.0418], ["As", 0.3874, 0.1378, 0.0405], ["As", 0.1264, 0.8863, 0.0418], ["As", 0.3746, 0.6299, 0.0479], ["As", 0.636, 0.379, 0.0374], ["As", 0.8818, 0.1332, 0.0443], ["As", 0.621, 0.8845, 0.0411], ["As", 0.8859, 0.6454, 0.042], ["Ga", 0.0144, 0.2458, 0.9964], ["Ga", 0.2308, 0.0396, 0.0002], ["Ga", 0.9849, 0.7929, 0.9924], ["Ga", 0.2576, 0.5117, 0.0012], ["Ga", 0.545, 0.2308, 0.9897], ["Ga", 0.7527, 0.0156, 0.0008], ["Ga", 0.5105, 0.7332, 0.003], ["Ga", 0.7472, 0.5396, 0.9999], ["O", 0.4337, 0.1728, 0.6788], ["O", 0.4084, 0.0738, 0.5802], ["O", 0.2716, 0.5059, 0.8053], ["O", 0.4339, 0.7399, 0.9515], ["Sm", 0.0668, 0.8642, 0.5952], ["N", 0.0842, 0.4261, 0.4979], ["Sm", 0.3749, 0.5772, 0.6075], ["O", 0.4205, 0.5536, 0.7317], ["O", 0.8226, 0.5596, 0.947], ["O", 0.1664, 0.5988, 0.965], ["O", 0.3632, 0.431, 0.9675], ["Sm", 0.7864, 0.2509, 0.9147], ["O", 0.4648, 0.0558, 0.4933], ["O", 0.1726, 0.7331, 0.7213], ["O", 0.4408, 0.3095, 0.5521], ["O", 0.0145, 0.3733, 0.6035], ["O", 0.0475, 0.4189, 0.7966], ["O", 0.8013, 0.0122, 0.7999], ["Sm", 0.6154, 0.5099, 0.6472], ["Sm", 0.4065, 0.3676, 0.7076], ["O", 0.9312, 0.1903, 0.5619], ["Sm", 0.2595, 0.735, 0.5223], ["O", 0.403, 0.4684, 0.8765], ["O", 0.6167, 0.6233, 0.9821], ["O", 0.8367, 0.8663, 0.5709], ["N", 0.728, 0.6111, 0.6954], ["O", 0.6568, 0.9161, 0.9192], ["N", 0.5257, 0.3863, 0.8047], ["O", 0.8596, 0.9123, 0.9747], ["Sm", 0.147, 0.0691, 0.6704], ["Al", 0.7341, 0.5031, 0.9045], ["O", 0.6263, 0.8288, 0.8241], ["Sm", 0.627, 0.2011, 0.6684], ["O", 0.2585, 0.7834, 0.8738], ["Sm", 0.2709, 0.276, 0.9406], ["Al", 0.0717, 0.2082, 0.5942], ["O", 0.3112, 0.2377, 0.8722], ["Sm", 0.4892, 0.5537, 0.9296], ["O", 0.7496, 0.3601, 0.6424], ["O", 0.428, 0.7537, 0.5631], ["Sm", 0.8276, 0.0415, 0.6022], ["Sm", 0.1247, 0.4235, 0.6603], ["O", 0.0235, 0.5921, 0.8686], ["O", 0.0553, 0.7198, 0.5452], ["Sm", 0.4381, 0.0184, 0.7339], ["O", 0.1797, 0.2378, 0.6402], ["Sm", 0.8175, 0.4014, 0.7037], ["N", 0.1559, 0.1277, 0.465], ["Sm", 0.5988, 0.5385, 0.7563], ["O", 0.2776, 0.9673, 0.7029], ["Sm", 0.0157, 0.5077, 0.9307], ["N", 0.4391, 0.4096, 0.641], ["Sm", 0.9001, 0.7958, 0.5135], ["O", 0.813, 0.8502, 0.7251], ["Sm", 0.663, 0.2522, 0.7801], ["O", 0.3349, 0.8507, 0.466], ["Sm", 0.5645, 0.1776, 0.5363], ["O", 0.8379, 0.4173, 0.8768], ["O", 0.6807, 0.1741, 0.591], ["O", 0.494, 0.6838, 0.6512], ["O", 0.1372, 0.3778, 0.9089], ["Sm", 0.4156, 0.8329, 0.8338], ["N", 0.3201, 0.9555, 0.7904], ["Sm", 0.966, 0.0623, 0.8339], ["O", 0.6669, 0.1958, 0.8533], ["Al", 0.1517, 0.7192, 0.6647], ["O", 0.4586, 0.1997, 0.9413], ["Sm", 0.0594, 0.7864, 0.8642], ["Sm", 0.6282, 0.7616, 0.5655], ["O", 0.6212, 0.1081, 0.7368], ["O", 0.8773, 0.093, 0.8937], ["O", 0.4903, 0.6404, 0.8148], ["Sm", 0.0087, 0.0087, 0.9352], ["Sm", 0.9091, 0.6826, 0.7071], ["O", 0.297, 0.9569, 0.9556], ["Sm", 0.652, 0.8086, 0.6792], ["N", 0.1866, 0.2262, 0.5515], ["O", 0.7662, 0.0608, 0.6663], ["N", 0.8554, 0.2558, 0.7503], ["O", 0.8461, 0.4992, 0.5478], ["Sm", 0.829, 0.0541, 0.7303], ["O", 0.2282, 0.9034, 0.5548], ["Sm", 0.3751, 0.7117, 0.7027], ["Sm", 0.2682, 0.0618, 0.8495], ["Sm", 0.3001, 0.3974, 0.5176], ["O", 0.9926, 0.4967, 0.7034], ["O", 0.4761, 0.5111, 0.4924], ["N", 0.2329, 0.5847, 0.6556], ["Sm", 0.8145, 0.3322, 0.5788], ["O", 0.8579, 0.8236, 0.8637], ["Sm", 0.394, 0.8977, 0.6057], ["Sm", 0.1586, 0.9107, 0.7556], ["O", 0.0441, 0.0689, 0.7282], ["Al", 0.4198, 0.5012, 0.8229], ["O", 0.1977, 0.3646, 0.7229], ["O", 0.7371, 0.62, 0.8015], ["Al", 0.6311, 0.6759, 0.8374], ["N", 0.0305, 0.0482, 0.6165], ["O", 0.0057, 0.7472, 0.6508], ["O", 0.615, 0.574, 0.5796], ["Sm", 0.2428, 0.7735, 0.941], ["O", 0.0211, 0.8919, 0.8035], ["N", 0.7066, 0.3013, 0.5045], ["Sm", 0.8281, 0.8147, 0.7949], ["O", 0.9696, 0.9468, 0.4861], ["O", 0.3426, 0.3444, 0.4541], ["O", 0.1012, 0.9912, 0.877], ["Sm", 0.0545, 0.2577, 0.7574], ["Sm", 0.9058, 0.5238, 0.8225], ["O", 0.5097, 0.8457, 0.7194], ["O", 0.6292, 0.3923, 0.9193], ["O", 0.5979, 0.8826, 0.617], ["Sm", 0.1446, 0.5451, 0.756], ["Sm", 0.2786, 0.0642, 0.5229], ["O", 0.9686, 0.6563, 0.7738], ["Sm", 0.0346, 0.2378, 0.505], ["O", 0.2508, 0.5557, 0.5546], ["N", 0.1286, 0.1445, 0.9703], ["N", 0.0323, 0.7991, 0.9362], ["Sm", 0.6693, 0.9957, 0.8575], ["O", 0.1696, 0.6536, 0.4636], ["O", 0.1164, 0.1845, 0.8166], ["N", 0.6183, 0.3707, 0.7171], ["O", 0.9225, 0.322, 0.9571], ["N", 0.7135, 0.7099, 0.4986], ["Sm", 0.0373, 0.5235, 0.5553], ["Sm", 0.6623, 0.5109, 0.5162], ["Sm", 0.3604, 0.2427, 0.6105], ["Sm", 0.1858, 0.3717, 0.846], ["O", 0.2272, 0.8332, 0.6369], ["N", 0.6529, 0.6326, 0.89], ["Sm", 0.4848, 0.9931, 0.9359], ["Sm", 0.5055, 0.2907, 0.872], ["O", 0.6699, 0.1303, 0.9689], ["Sm", 0.778, 0.7732, 0.9221], ["N", 0.4602, 0.0011, 0.8695]]}, "structure_after_r2scan": {"lattice_angstrom": [[11.336, 0.0, 0.0], [0.0, 11.336, 0.0], [0.0, 0.0, 32.277]], "sites_fractional": [["Ga", 0.0482, 0.0195, 0.4395], ["Ga", 0.2436, 0.2312, 0.4237], ["Ga", 0.0757, 0.5076, 0.4488], ["Ga", 0.2491, 0.7503, 0.4223], ["Ga", 0.4496, 0.9602, 0.4407], ["Ga", 0.7406, 0.2584, 0.4453], ["Ga", 0.4512, 0.4639, 0.4374], ["Ga", 0.7168, 0.722, 0.4378], ["As", 0.1229, 0.3785, 0.3898], ["As", 0.3811, 0.1073, 0.3891], ["As", 0.116, 0.8785, 0.3884], ["As", 0.3801, 0.6161, 0.3894], ["As", 0.6198, 0.3758, 0.3976], ["As", 0.8752, 0.1276, 0.4024], ["As", 0.6139, 0.8718, 0.3991], ["As", 0.8832, 0.6175, 0.4031], ["Ga", 0.991, 0.2483, 0.352], ["Ga", 0.2481, 0.9977, 0.3472], ["Ga", 0.9886, 0.7414, 0.3514], ["Ga", 0.2486, 0.4985, 0.3478], ["Ga", 0.5018, 0.2474, 0.3508], ["Ga", 0.7497, 0.0019, 0.3545], ["Ga", 0.5025, 0.7497, 0.3497], ["Ga", 0.7528, 0.5014, 0.3537], ["As", 0.125, 0.125, 0.3073], ["As", 0.375, 0.375, 0.3073], ["As", 0.125, 0.625, 0.3073], ["As", 0.375, 0.875, 0.3073], ["As", 0.625, 0.125, 0.3073], ["As", 0.875, 0.375, 0.3073], ["As", 0.625, 0.625, 0.3073], ["As", 0.875, 0.875, 0.3073], ["Ga", 0.0, 0.0, 0.2634], ["Ga", 0.25, 0.25, 0.2634], ["Ga", 0.0, 0.5, 0.2634], ["Ga", 0.25, 0.75, 0.2634], ["Ga", 0.5, 0.0, 0.2634], ["Ga", 0.75, 0.25, 0.2634], ["Ga", 0.5, 0.5, 0.2634], ["Ga", 0.75, 0.75, 0.2634], ["As", 0.125, 0.375, 0.2195], ["As", 0.375, 0.125, 0.2195], ["As", 0.125, 0.875, 0.2195], ["As", 0.375, 0.625, 0.2195], ["As", 0.625, 0.375, 0.2195], ["As", 0.875, 0.125, 0.2195], ["As", 0.625, 0.875, 0.2195], ["As", 0.875, 0.625, 0.2195], ["Ga", 0.0, 0.25, 0.1756], ["Ga", 0.25, 0.0, 0.1756], ["Ga", 0.0, 0.75, 0.1756], ["Ga", 0.25, 0.5, 0.1756], ["Ga", 0.5, 0.25, 0.1756], ["Ga", 0.75, 0.0, 0.1756], ["Ga", 0.5, 0.75, 0.1756], ["Ga", 0.75, 0.5, 0.1756], ["As", 0.125, 0.125, 0.1317], ["As", 0.375, 0.375, 0.1317], ["As", 0.125, 0.625, 0.1317], ["As", 0.375, 0.875, 0.1317], ["As", 0.625, 0.125, 0.1317], ["As", 0.875, 0.375, 0.1317], ["As", 0.625, 0.625, 0.1317], ["As", 0.875, 0.875, 0.1317], ["Ga", 0.9994, 0.0001, 0.0892], ["Ga", 0.2527, 0.2507, 0.088], ["Ga", 0.0015, 0.5016, 0.088], ["Ga", 0.2478, 0.7523, 0.0894], ["Ga", 0.4953, 0.0027, 0.0888], ["Ga", 0.7491, 0.2527, 0.0879], ["Ga", 0.5047, 0.4936, 0.0877], ["Ga", 0.749, 0.7528, 0.0882], ["As", 0.1267, 0.3765, 0.0453], ["As", 0.3845, 0.1327, 0.0432], ["As", 0.1245, 0.8769, 0.0448], ["As", 0.3771, 0.627, 0.0496], ["As", 0.6317, 0.3734, 0.0395], ["As", 0.8773, 0.128, 0.0478], ["As", 0.6187, 0.8788, 0.0449], ["As", 0.8827, 0.6365, 0.0445], ["Ga", 0.0098, 0.2399, 0.0028], ["Ga", 0.2254, 0.0319, 0.0054], ["Ga", 0.9791, 0.7818, 0.9977], ["Ga", 0.2642, 0.4992, 0.0056], ["Ga", 0.5408, 0.2226, 0.994], ["Ga", 0.7492, 0.0055, 0.0055], ["Ga", 0.5139, 0.73, 0.0051], ["Ga", 0.7431, 0.5291, 0.0027], ["O", 0.4266, 0.1026, 0.6674], ["O", 0.4157, 0.0628, 0.5713], ["O", 0.2789, 0.518, 0.8109], ["O", 0.4396, 0.7497, 0.9541], ["Sm", 0.0698, 0.853, 0.5874], ["N", 0.0748, 0.4167, 0.4962], ["Sm", 0.4048, 0.5449, 0.5981], ["O", 0.4112, 0.5637, 0.7336], ["O", 0.8171, 0.5404, 0.9508], ["O", 0.1763, 0.5855, 0.9691], ["O", 0.3699, 0.4165, 0.9734], ["Sm", 0.7805, 0.2406, 0.9222], ["O", 0.4662, 0.0518, 0.4867], ["O", 0.1582, 0.7166, 0.7111], ["O", 0.4442, 0.3137, 0.5529], ["O", 0.0139, 0.355, 0.605], ["O", 0.0652, 0.4061, 0.7971], ["O", 0.797, 0.0074, 0.7977], ["Sm", 0.6257, 0.4962, 0.6501], ["Sm", 0.4251, 0.3704, 0.724], ["O", 0.9249, 0.174, 0.5636], ["Sm", 0.2807, 0.7105, 0.5161], ["O", 0.4047, 0.4493, 0.8769], ["O", 0.6207, 0.6231, 0.9845], ["O", 0.855, 0.8432, 0.5632], ["N", 0.7439, 0.6234, 0.6914], ["O", 0.6647, 0.9076, 0.9272], ["N", 0.4784, 0.3346, 0.8027], ["O", 0.8584, 0.8995, 0.9831], ["Sm", 0.1797, 0.0323, 0.6666], ["Al", 0.7325, 0.4897, 0.907], ["O", 0.6304, 0.8107, 0.8244], ["Sm", 0.6161, 0.1773, 0.6638], ["O", 0.2567, 0.7812, 0.8796], ["Sm", 0.2667, 0.2573, 0.9475], ["Al", 0.069, 0.1906, 0.5951], ["O", 0.3046, 0.2118, 0.8805], ["Sm", 0.4853, 0.5427, 0.9319], ["O", 0.753, 0.3354, 0.6485], ["O", 0.4495, 0.7296, 0.5584], ["Sm", 0.8204, 0.0186, 0.5987], ["Sm", 0.1437, 0.4111, 0.6596], ["O", 0.0199, 0.5792, 0.8722], ["O", 0.069, 0.7069, 0.5356], ["Sm", 0.4534, 0.9873, 0.7393], ["O", 0.1808, 0.2176, 0.6396], ["Sm", 0.8301, 0.3925, 0.7085], ["N", 0.1582, 0.1309, 0.4597], ["Sm", 0.6113, 0.5955, 0.7494], ["O", 0.3021, 0.9146, 0.7069], ["Sm", 0.017, 0.4999, 0.9361], ["N", 0.4593, 0.3744, 0.6494], ["Sm", 0.9175, 0.7844, 0.5017], ["O", 0.8397, 0.8457, 0.7242], ["Sm", 0.6644, 0.248, 0.7835], ["O", 0.3362, 0.8477, 0.46], ["Sm", 0.5634, 0.1699, 0.5329], ["O", 0.8337, 0.4035, 0.8792], ["O", 0.6753, 0.1633, 0.591], ["O", 0.5111, 0.6842, 0.6441], ["O", 0.1391, 0.3666, 0.9124], ["Sm", 0.4204, 0.8062, 0.8383], ["N", 0.3236, 0.9243, 0.7937], ["Sm", 0.9601, 0.0674, 0.8359], ["O", 0.6735, 0.1866, 0.8553], ["Al", 0.1599, 0.702, 0.6545], ["O", 0.462, 0.1877, 0.9456], ["Sm", 0.0549, 0.7758, 0.8659], ["Sm", 0.6567, 0.7328, 0.5641], ["O", 0.6185, 0.1165, 0.7339], ["O", 0.8698, 0.0814, 0.8984], ["O", 0.5082, 0.6123, 0.817], ["Sm", 0.0029, 0.9997, 0.9413], ["Sm", 0.9355, 0.6783, 0.7033], ["O", 0.2822, 0.9615, 0.9572], ["Sm", 0.6759, 0.8167, 0.6745], ["N", 0.1786, 0.2084, 0.5497], ["O", 0.7528, 0.024, 0.6655], ["N", 0.8732, 0.244, 0.7537], ["O", 0.8465, 0.4962, 0.5479], ["Sm", 0.8435, 0.0481, 0.7283], ["O", 0.2468, 0.8799, 0.5512], ["Sm", 0.3748, 0.7174, 0.6937], ["Sm", 0.265, 0.0359, 0.8539], ["Sm", 0.2873, 0.3726, 0.5143], ["O", 0.0098, 0.4862, 0.7045], ["O", 0.4677, 0.5158, 0.4904], ["N", 0.2517, 0.5757, 0.6455], ["Sm", 0.8138, 0.3257, 0.5818], ["O", 0.8514, 0.8242, 0.867], ["Sm", 0.4127, 0.8837, 0.5996], ["Sm", 0.1562, 0.8827, 0.7565], ["O", 0.0674, 0.0474, 0.7252], ["Al", 0.4256, 0.4802, 0.8225], ["O", 0.2179, 0.3606, 0.7246], ["O", 0.7492, 0.6109, 0.8026], ["Al", 0.6431, 0.6598, 0.8395], ["N", 0.0312, 0.0321, 0.6169], ["O", 0.0146, 0.7142, 0.6379], ["O", 0.6196, 0.5344, 0.5785], ["Sm", 0.2372, 0.7684, 0.9477], ["O", 0.02, 0.8949, 0.807], ["N", 0.7191, 0.2876, 0.5001], ["Sm", 0.8354, 0.8066, 0.7946], ["O", 0.9865, 0.9616, 0.488], ["O", 0.3481, 0.3397, 0.4491], ["O", 0.0909, 0.981, 0.8816], ["Sm", 0.0784, 0.2423, 0.7563], ["Sm", 0.9137, 0.5024, 0.8231], ["O", 0.5389, 0.8125, 0.7232], ["O", 0.6241, 0.3851, 0.9238], ["O", 0.6255, 0.883, 0.6065], ["Sm", 0.1633, 0.5419, 0.7568], ["Sm", 0.2759, 0.0458, 0.5166], ["O", 0.9911, 0.6576, 0.7776], ["Sm", 0.0176, 0.2216, 0.5029], ["O", 0.2575, 0.5357, 0.5512], ["N", 0.1196, 0.1358, 0.9787], ["N", 0.0199, 0.7768, 0.9407], ["Sm", 0.679, 0.9797, 0.8619], ["O", 0.1683, 0.6443, 0.457], ["O", 0.1288, 0.1692, 0.8181], ["N", 0.6357, 0.4043, 0.7291], ["O", 0.9237, 0.3153, 0.9627], ["N", 0.7179, 0.6979, 0.4934], ["Sm", 0.0402, 0.5183, 0.5572], ["Sm", 0.6642, 0.4921, 0.5103], ["Sm", 0.3641, 0.2227, 0.6113], ["Sm", 0.2027, 0.3616, 0.849], ["O", 0.2307, 0.8326, 0.6349], ["N", 0.6557, 0.6205, 0.8922], ["Sm", 0.4849, 0.9757, 0.9415], ["Sm", 0.499, 0.2629, 0.8753], ["O", 0.6683, 0.1233, 0.9754], ["Sm", 0.7838, 0.7574, 0.9283], ["N", 0.4685, 0.9859, 0.873]]}, "definitions": "The barrier for holes is the channel's valence edge less the insulator's, and that for electrons is the insulator's conduction edge less the channel's. By our own rule, the glass's valence edge passes over one filled level for every 20 anions, which in oxides usually puts it 0.2 to 0.7 eV under the highest, and with nitrogen can put it further. Its conduction edge passes over up to as many empty levels that are spread over fewer than ten atoms.", "run_times": ["r²SCAN and HSE06 on the channel's crystal in our DFT code (8 atoms): 46 s on 16 vCPUs (Intel Xeon).", "melt, quench and vibrations of the glass with PET-MAD, 6 runs (97 atoms): 1,919 to 2,380 s each on 4 vCPUs (AMD EPYC).", "r²SCAN relaxation of the glass in our DFT code, 6 runs (97 atoms): 232 to 1,202 s each on 16 vCPUs (AMD EPYC, Intel Xeon).", "levels of the glass in our DFT code, once with HSE06 and twice with dielectric-dependent PBE0, 6 runs (97 atoms): 254 to 548 s each on 16 vCPUs (AMD EPYC, Intel Xeon).", "melt and quench of the insulator on the channel with PET-MAD, 10 runs (224 atoms): 637 to 1,278 s each on 16 vCPUs (AMD EPYC, Intel Xeon).", "r²SCAN relaxation of the stack in our DFT code, 10 runs (224 atoms): 346 to 1,030 s each on 16 vCPUs (AMD EPYC, Intel Xeon)."]}